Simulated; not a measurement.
{"formula": "CsPdTe", "space_group": "C2/m", "property": "Bader charges", "method": {"name": "r²SCAN+rVV10, with Bader's analysis of the density", "program": "our DFT code", "known_error": "In our tests on over 100 crystals, our DFT code's and VASP's mean charges of an element differed by 0.01 e in the median, and by about 0.3 e at most, in perchlorates, where our DFT code's match a calculation with all the electrons."}, "notes": ["A Bader charge is not an oxidation state: in a salt it's usually smaller, and in an alloy it also counts how the atoms share the space.", "Our own script averages the atoms' charges, and gives any maximum of the density on a bond between two like atoms of a non-metal or metalloid to those atoms.", "Electrons between the atoms, as in an electride, count as an atom's unless the density has a maximum there.", "The values leave out spin–orbit coupling."], "structure": {"cell": {"a": 14.124, "b": 4.632, "c": 6.77, "beta": 107.48}, "sites": [["Cs", "4i", 0.1046, 1, 0.2935], ["Pd", "4i", 0.2085, 1, 0.8954], ["Te", "4i", 0.3731, 1, 0.2206]], "relaxed_in": "r²SCAN+rVV10", "starting_structure": "a calculated one from the Open Quantum Materials Database"}, "values": {"mean_charges_e": {"Cs": 0.75, "Pd": -0.27, "Te": -0.48}, "mean_basin_volumes_Å3": {"Cs": 39.4, "Pd": 24.2, "Te": 42.0}}, "ground_state": {"method": "r²SCAN+rVV10", "program": "our DFT code", "energy_above_hull_meV_per_atom": 16, "magnetic_order": "none"}, "notes_on_the_results": {"notes": ["The remaining notes are on the crystal's structure and ground state.", "The crystal's relaxation began in space group P-1 with 6 atoms in the primitive cell, and ended within 0.03 Å of the higher symmetry of space group C2/m."]}, "run_times": {"this_property": ["Our DFT code, r²SCAN+rVV10 single point with Bader charges (6 atoms, 432 k-points): 16 s on 16 vCPUs (AMD EPYC)."]}}